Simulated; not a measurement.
{"formula": "CaNi2O4", "space_group": "C2/c", "property": "magnetic ground state among collinear orders", "method": {"name": "r²SCAN+U (U = 2.4 eV on Ni)", "program": "dft", "known_error": "On oxides and halides with a U in our tests, it told rightly whether a magnet has a net moment or is an antiferromagnet in 158 of 184, missed measured ordered moments by 0.3 μB on average, and gave an order to 10 of 11 that really have none. Its competing phases and elements may have used any of our builds. Put on one zero, their energies agreed within 0.13 meV per atom in nine of ten, but about one magnetic run in fifty ended in another state."}, "notes": ["The moments are spins alone, and a site's is that within a sphere whose radius is about 0.4 of its atom's shortest bond.", "A label such as Ni2 counts that element's sites, in the structure's order.", "In our tests on oxides, the gap in r²SCAN with a U missed measured ones by 0.5 eV on average, and was about as often too wide as too narrow."], "caution": "Some of these results are doubtful; see the notes after them.", "structure": {"cell": {"a": 7.713, "b": 8.817, "c": 5.886, "beta": 129.21}, "sites": [["Ca", "4e", 0, 0.3872, 0.25], ["Ni", "4a", 0, 0, 0], ["Ni", "4c", 0.25, 0.25, 0], ["O", "8f", 0.0158, 0.2125, 0.0001], ["O", "8f", 0.2338, 0.0368, 0.9062]], "relaxed_in": "r²SCAN+U (U = 2.4 eV on Ni)", "starting_structure": "a calculated one from the Materials Project"}, "values": {"magnetic_order": "antiferromagnetic", "kind_of_order_is_decided_in_this_method": true, "net_moment_μB_per_formula_unit": 0.0, "site_moments_μB": {"Ni2": [0.98, -0.98], "Ni1": [1.0, -1.0], "O1": [0.07, -0.07], "O2": [0.14, -0.14]}, "list_of_orders": [{"order": "the ground state's order (spins opposed in all of the Ni1–Ni2 pairs at 2.93 Å, all of the Ni1–Ni1 pairs at 2.94 Å and all of the Ni2–Ni2 pairs at 3.03 Å)", "energy_meV_per_magnetic_atom": -3.9}, {"order": "spins opposed in none of the Ni1–Ni2 pairs at 2.93 Å, all of the Ni1–Ni1 pairs at 2.94 Å and all of the Ni2–Ni2 pairs at 3.03 Å", "energy_meV_per_magnetic_atom": -2.7}, {"order": "spins opposed in half of the Ni1–Ni2 pairs at 2.93 Å, none of the Ni1–Ni1 pairs at 2.94 Å and all of the Ni2–Ni2 pairs at 3.03 Å", "energy_meV_per_magnetic_atom": -1.5}, {"order": "parallel spins", "energy_meV_per_magnetic_atom": 0}]}, "ground_state": {"method": "r²SCAN+U", "program": "dft", "energy_above_hull_meV_per_atom": 83}, "notes_on_the_results": {"notes": ["By their coarse meshes of k-points, the list's energies can be several meV off.", "The crystal's relaxation began in space group P-1 with 14 atoms in the primitive cell, and ended within 0.03 Å of the higher symmetry of space group C2/c.", "Another structure of this formula, one from the Materials Project in space group Pnma, lies 74 meV per atom below the crystal.", "Spins are opposed in all of the Ni1–Ni2 pairs at 2.93 Å and in all of the Ni1–Ni1 pairs at 2.94 Å.", "This is the lowest state found from 21 collinear starts. The list's distances and energies, per Ni, are from rougher runs with fewer k-points, on one structure close to the final one. With the two compared states relaxed and with the full k-points, this state lies 7.0 meV per Ni below parallel spins. The list leaves out further states, from −0.7 up.", "The electrons with a U may settle in several states, and this is the lowest that a search found in this cell."]}}